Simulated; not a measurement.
{"formula": "V4Fe3Ru2", "space_group": "P-3m1", "property": "magnetic ground state among collinear orders", "method": {"name": "r²SCAN", "program": "dft", "known_error": "On metals of V to Ni other than oxides and halides in our tests, it told rightly whether a magnet has a net moment or is an antiferromagnet in 82 of 96, made strong magnets' net moments 14% too large on average, and gave moments to 13 of 22 that have no magnetic order. Its competing phases and elements may have used any of our builds. Put on one zero, their energies agreed within 0.13 meV per atom in nine of ten, but about one magnetic run in fifty ended in another state."}, "notes": ["The moments are spins alone, and a site's is that within a sphere whose radius is about 0.4 of its atom's shortest bond.", "A label such as V1 counts that element's sites, in the structure's order.", "The polarisation is averaged over about 0.1 eV.", "Moments that are too large can reverse the polarisation's sign, as they do in iron.", "r²SCAN puts the magnetic metals Cr, Fe and Co too low in energy beside many of their compounds, so one that has been made can seem unstable, most of all where that element is among its competing phases.", "In our tests r²SCAN made most magnetic metals' net moments too large, a few by over half. A weak moment can be several times too large, and even a large one may not be real."], "caution": "Some of these results are doubtful; see the notes after them.", "values": {"magnetic_order": "ferrimagnetic", "kind_of_order_is_decided_in_this_method": true, "net_moment_μB_per_formula_unit": 5.56, "magnetisation_T": 0.56, "site_moments_μB": {"V1": -0.44, "V2": -0.62, "Fe1": 2.43, "Fe2": 2.62, "Ru": 0.41}, "spin_polarisation_at_fermi_level_percent": 16, "list_of_orders": [{"order": "parallel spins on Fe1 and Fe2 with V1 and V2 opposed", "energy_meV_per_magnetic_atom": 0}, {"order": "spins opposed in all of the Fe2–V1 pairs at 2.53 Å, all of the Fe1–V1 pairs at 2.61 Å and half of the Fe1–Fe2 pairs at 4.18 Å (0.9 μB on only half of the V)", "energy_meV_per_magnetic_atom": 21}, {"order": "spins opposed in none of the V1–V1 pairs at 2.51 Å, all of the Fe2–V1 pairs at 2.53 Å, none of the Fe1–V1 pairs at 2.61 Å and all of the Fe1–Fe2 pairs at 4.18 Å (0.7 μB on V)", "energy_meV_per_magnetic_atom": 23}, {"order": "spins opposed in all of the V1–V1 pairs at 2.51 Å, 2/3 of the Fe2–V1 pairs at 2.53 Å, all of the Fe1–V1 pairs at 2.61 Å and 1/3 of the Fe1–Fe2 pairs at 4.18 Å (0.6 μB on V)", "energy_meV_per_magnetic_atom": 59}]}, "structure": {"cell": {"a": 4.148, "c": 7.735}, "sites": [["V", "2c", 0, 0, 0.3379], ["V", "2d", "1/3", "2/3", 0.1094], ["Fe", "1a", 0, 0, 0], ["Fe", "2d", "1/3", "2/3", 0.4435], ["Ru", "2d", "1/3", "2/3", 0.78]], "relaxed_in": "r²SCAN", "starting_structure": "a calculated one from the Alexandria database"}, "ground_state": {"method": "r²SCAN", "program": "dft", "energy_above_hull_meV_per_atom": 116}, "notes_on_the_results": {"notes": ["By their coarse meshes of k-points, the list's energies can be several meV off.", "Spins are opposed in all of the Fe1–V2 pairs at 2.54 Å and in none of the Fe2–Fe2 pairs at 2.55 Å.", "This is the lowest state found from 12 collinear starts. The list's distances and energies, per magnetic atom, are from rougher runs with fewer k-points, on the structure relaxed from parallel spins. With the two compared states relaxed and with the full k-points, the best other state whose large spins aren't parallel lies 19.0 meV per magnetic atom higher. The list leaves out further states, from +60 up. The atoms that count as magnetic here are half of the V and all of the Fe."]}}